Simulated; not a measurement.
{"formula": "Bi2GeSe4", "space_group": "R-3m", "property": "point defect", "of": {"defect": "Bi vacancy"}, "method": {"name": "HSE06 supercell at one k-point, with the atoms held where r²SCAN+rVV10 left them after a search in PBEsol, and corrected for its size", "program": "VASP 6.6.1, with our DFT code for the band gap and the permittivities, our DFT code for the step to the valence-band top, and pydefect 0.10.1 for the correction", "known_error": "This sort of defect wasn't checked systematically, but donors' levels deeper than 0.1 eV were 0.3 eV from measured ones on average, and anion vacancies' 0.5 eV. Any check of this hybrid's levels against measurement, here or in the notes, used r²SCAN's step from the supercell's highest filled level to the valence-band top. None was repeated with the hybrid's own step, which is used here. That step is calculated in our DFT code, and is taken to be the same in VASP."}, "notes": ["The remaining notes are on the crystal's structure and ground state.", "The ground state's two gaps alone don't show whether spin–orbit coupling has inverted the bands.", "Without spin–orbit coupling, the gap in r²SCAN+rVV10 of a compound of Pb, Bi or Po can be far wider than the real one, as it is in PbTe and Bi₂Te₃.", "With spin–orbit coupling a gap in r²SCAN+rVV10 is usually too narrow, unless the bands are inverted, so it needn't be nearer the real one than the gap without."], "caution": "Some of these results are doubtful; see the notes after them.", "values": {"host_band_gap_eV": 0.86, "stable_charges": [3, -3], "further_charges_may_be_stable": true, "transition_levels": [{"charges": "+3/-3", "above_valence_band_eV": 0.13, "below_conduction_band_eV": 0.72}]}, "structure": {"cell": {"a": 4.092, "c": 39.115}, "sites": [["Bi", "6c", 0, 0, 0.4237], ["Ge", "3a", 0, 0, 0], ["Se", "6c", 0, 0, 0.1307], ["Se", "6c", 0, 0, 0.2935]], "relaxed_in": "r²SCAN+rVV10", "starting_structure": "a calculated one from the Alexandria database"}, "ground_state": {"method": "r²SCAN+rVV10", "program": "our DFT code", "energy_above_hull_meV_per_atom": 27, "magnetic_order": "none"}, "notes_on_the_results": {"notes": ["Charges from +3 to −3 were calculated, in a supercell of 49 atoms whose images lie 10.8 Å apart. There, at one mean-value k-point, away from Γ, VASP relaxed 44 defect structures with PBEsol, and then, with r²SCAN+rVV10, the best at each charge that the defect held. A relaxation stops, often at its first step in the second functional, once it is predicted to gain under 4 meV more in the first or 8 meV in the second, and that gain is counted. One that runs out of steps may have up to 50 meV left. The size correction (after Kumagai and Oba) uses a static permittivity taken as 20 to over 200 by axis. In our DFT code's perturbation theory with r²SCAN a polar vibration is too near zero in frequency to fix the permittivity, and that vibration is taken as real and very soft.", "VASP then ran HSE06 on six of the defect's structures and on the perfect cell, with the atoms held. Those are the states that were stable in r²SCAN or might become so, and the hybrid hasn't tested any other charge. The valence-band top is the perfect cell's highest level, moved by HSE06's own step from its k-point to the true top, and the gap of 0.9 eV is HSE06's by our DFT code. These values leave out spin–orbit coupling, which narrows the ground state's gap by 0.46 eV. The step from the perfect cell's highest filled level to the valence-band top is 0.42 eV, by two HSE06 runs in our DFT code on r²SCAN+rVV10's structures: the perfect supercell at its one k-point, and the crystal's own cell on a k-mesh. Having only one k-point shifts that level, usually downwards through the exact exchange, and counting the step from it cancels that error.", "A hybrid can put a charge's structures and spins in another order than r²SCAN+rVV10 does, and tends to favour bonds between anions. So any other one that r²SCAN+rVV10 had relaxed was to be repeated too, if by r²SCAN+rVV10's differences of energy it would come within 0.2 eV of being stable in HSE06, or within 0.8 eV where it has more such bonds than r²SCAN+rVV10's choice. That added one run, at a charge of +3, but that changes none of the stable states.", "As the Fermi level rises through the gap, the defect's charge goes from +3 to −3. (+3/−3) lies 0.13 eV above the valence-band top and 0.72 eV below the conduction-band bottom. It takes more than one electron at once (negative U), and there the charge +2 lies at most 0.65 eV higher (as −3 with free holes), +1 lies 0.03 eV higher, 0 lies 0.39 eV higher by a hydrogen-like estimate, −1 lies 0.26 eV higher by a hydrogen-like estimate and −2 lies 0.13 eV higher by a hydrogen-like estimate.", "Counting from the valence-band top, the study from r²SCAN+rVV10's energies, in the same gap, has (+3/−3) at 0.06 eV.", "At a charge of −3, its 6 nearest Se (at first 2.84 to 3.08 Å away) move by under 0.05 Å on average. At a charge of +3, one Se atom nearby moves 3.3 Å, into the empty site, and then has 3 Se at 2.42 to 2.55 Å.", "In HSE06 some of the charge is in a band at a charge of +2, so that state is left out.", "At a charge of −1 or above, the vacancy's holes can bond the anions around it in many ways. So further starting structures brought those anions together, or moved one towards the empty site. The most promising new structures, if any, were also relaxed in r²SCAN+rVV10, and count where it finds them clearly lower. A still lower one isn't ruled out. That near the valence-band top, and at so high a charge, (+3/−3) may not lie in the gap at all, given the error of the correction for the cell's size.", "These further numbers aren't settled. Another state at a charge of +3 isn't counted, since a carrier is held only weakly or loosely, and a distortion that wasn't calculated might trap it. If it is counted, then by HSE06's own states, at +3, +2, +1, 0, −1 and −3, (+3/−3) lies 0.15 eV above the valence-band top.", "At a charge of +3 it has in effect become Se on Bi's site beside a vacancy of Se. No barrier to that change was calculated, so a plain vacancy may persist, with other levels. Only the nearest neighbours are listed, so longer bonds may be left out."]}, "run_times": {"this_property": ["Our DFT code, r²SCAN single point, 2 runs (7 atoms): 9 s (64 k-points) and 13 s (256 k-points) on 4 vCPUs (AMD EPYC).", "Our DFT code, r²SCAN single point with band energies, 2 runs (7 atoms, 64 k-points): 7 s (bands at 3 k-points) and 14 s (bands at 49 k-points) on 4 vCPUs (AMD EPYC).", "Our DFT code, HSE06 single point with band energies (7 atoms, 100 k-points, bands at 4 k-points): 62 s on 16 vCPUs (AMD EPYC).", "Our DFT code, r²SCAN single point with band energies (7 atoms, 98 k-points, bands at 4 k-points): 7 s on 4 vCPUs (AMD EPYC).", "Our DFT code, r²SCAN DFPT Γ-point phonons, permittivity and Born charges with their ground state (7 atoms, 256 k-points, 800-point k-mesh for the density and further k-points of its own for the field's response): 81 s on 16 vCPUs (AMD EPYC).", "Our DFT code, r²SCAN DFPT Γ-point phonons with their ground state (7 atoms, 968 k-points): 91 s on 16 vCPUs (AMD EPYC).", "pydefect, finite-size charge corrections, 53 runs: 2 to 5 s each on 4 vCPUs, summing to 2.2 min.", "Our DFT code, HSE06 single point of the perfect supercell for the step to the valence-band top (49 atoms, 1 k-point): 33 s on 16 vCPUs (Intel Xeon).", "Our DFT code, HSE06 single point with band edges for the step to the valence-band top (7 atoms, 98 k-points): 28 s on 16 vCPUs (Intel Xeon).", "Its runs, timed or not, include those on the perfect crystal, and the semilocal search for the defect's structures."]}}